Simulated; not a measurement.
{"material": "A free film of polar orthorhombic (Pca2₁) ZrO2 with (001) faces, 6 layers of cations thick, at its crystal's own lattice, with 2 × (O replaced by 2 F) on each face of the cell", "series": ["A free film of polar orthorhombic (Pca2₁) ZrO2 with (001) faces, 6 layers of cations thick, at its crystal's own lattice, with both faces ended alike. What changes is the ending.", "A free film of a compound in the phase polar orthorhombic (Pca2₁) with (001) faces, 6 layers of cations thick, at its crystal's own lattice, with 2 × (O replaced by 2 F) on each face of the cell. What changes is the compound.", "A free film of ZrO2 with faces that come from the fluorite cube's {100}, 6 layers of cations thick, at its crystal's own lattice, with 2 × (O replaced by 2 F) on each face of the cell. What changes is the phase and its face.", "A free film of polar orthorhombic (Pca2₁) ZrO2 with (001) faces, 6 layers of cations thick, at its crystal's own lattice, with n × (O replaced by 2 F) on each face of the cell. What changes is the number n.", "A free film of polar orthorhombic (Pca2₁) ZrO2 with (001) faces, at its crystal's own lattice, with 2 × (O replaced by 2 F) on each face of the cell. What changes is the thickness."], "method": "Plane-wave PAW DFT in VASP 6.6.1, with static nuclei and a 600 eV cutoff, on a neutral periodic film of Zr12O20F8 with 14 Å of vacuum and a dipole correction. It was cut from the crystal's r²SCAN+rVV10 structure (indexed on a cell of 5.273, 5.062 and 5.085 Å at 90.0°, 90.0° and 90.0°), with a face of 5.062 × 5.273 Å at 90.0°. Energies are on a 2×2 k-mesh that is shifted off Γ. Levels are on a 2×2 one with Γ, which can miss a band's edge, and so are HSE06's energies, as differences from r²SCAN+rVV10's. One-shot HSE06 is HSE06's energy and levels on r²SCAN+rVV10's orbitals, without self-consistency. There is no vibrational energy, substrate or electrode. The learned potential PET-MAD, with an electrostatic term of ours, relaxed 1038 arrangements of a face on 1 cut of the crystal, with the inside held, and then 47 whole films. With its steps, r²SCAN+rVV10 relaxed 2 structures, and this is the lowest. The others ended +0.00 eV from it. One that only DFT keeps may have little or no barrier against leaving its phase. No larger cell was searched, and no other phase unless the film fell into it. Every atom was free, with no symmetry. The other functionals' values are single points on that structure and on its crystal's. By our own marks, a film keeps its phase if at most a twentieth of its middle layers' bonds break, as few are new, and as vectors they lie within 0.35 Å of the crystal's on average. A bond that moves by over 1.2 Å counts as broken.", "known_errors": ["We have no measured energy for this sort of ending.", "The crystals' ionisation energies in HSE06, one-shot or self-consistent, against 9 from photoemission on oxides and GaN: 7% off on average (our mark is 10%), and 3 are too large in size; the changes between them are 71% off (mark 50%), and 24 of 27 go the right way. This missed our marks.", "A search with twice the effort, from another seed, found a lower form, by over 0.02 J/m², in 3 of 34 films with an ending or moved ions that keep their phase. The largest gain was 0.09 J/m², or 8% of their mean surface energy.", "The records give the forms so found, but a film with no such start may have missed as much.", "In PBEsol, Quantum ESPRESSO's energies for each area differ from VASP's by 1.1% on average, in 82 of our bare films.", "On average over the 319 of our bare ZrO2 films that had both, one-shot HSE06 differs from self-consistent HSE06 by 0.2% in the energy for each area, +0.05 eV (+0.6%) in the ionisation energy and +0.12 eV (+2.4%) in the gap."], "doubts": ["Some of these results are doubtful; see the notes after them."], "thickness_at_the_crystal's_density_nm": 1.53, "r²SCAN+rVV10_phase": "Of the 42 bonds that its middle has as cut, it has broken 2, and it has made 4 new. As vectors they lie 0.58 Å from the crystal's. The coordination there is 6.7. So it has left its phase, as it was cut. Of the compound's crystals that we calculated, each turned and strained to fit, the nearest to its middle is monoclinic (P2₁/c), with the atoms a root-mean-square 0.14 Å off, and the next is non-polar orthorhombic (Pbcn), at 0.33 Å.", "energies": {"about": "The film's energy over that of its crystal and the gases, for the area of its two faces, so it's their mean. The cell takes up 8 HF and gives off 4 H2O, as free molecules at 0 K.", "excess_energy_J_per_m2": {"r²SCAN+rVV10": -1.419, "r²SCAN": -1.59, "PBEsol": -1.394, "LDA": -1.577, "one-shot HSE06": -1.541, "HSE06": -1.547}, "the_compound's_usual_phase": "monoclinic (P2₁/c)", "the_film's_energy_over_that_phase's_crystal_and_the_gases_meV_per_cation": {"r²SCAN+rVV10": -359.2, "r²SCAN": -391.6, "PBEsol": -334.7, "LDA": -397.8, "one-shot HSE06": -365.5, "HSE06": -366.8}, "its_own_crystal's_part_of_that_meV_per_cation": {"r²SCAN+rVV10": 34.8, "r²SCAN": 50.0, "PBEsol": 52.3, "LDA": 40.1, "one-shot HSE06": 62.4, "HSE06": 62.7}, "coverage": "7.49 × (O replaced by 2 F) per nm²", "energy_of_the_change_from_the_bare_film_eV": {"for": "each (O replaced by 2 F)", "r²SCAN+rVV10": -2.616, "r²SCAN": -2.513, "PBEsol": -2.305, "LDA": -2.727, "one-shot HSE06": -2.347, "HSE06": -2.351, "methods_agree_on_the_sign": "yes"}}, "r²SCAN+rVV10_stress": {"about": "The film's stress beyond its crystal's, as the mean of its two faces. It's positive where a face would shrink, and x is along the cell's first axis.", "excess_stress_N_per_m": {"xx": -4.86, "yy": -5.6, "xy": 0.02}}, "r²SCAN+rVV10_polarisation": {"the_crystal's_bound_charge_by_formal_charges": "0.91 e on each face of the cell (55 μC/cm²), positive on the bottom"}, "levels_eV": {"the_top's_vacuum_over_the_bottom's": {"r²SCAN+rVV10": 0.0, "r²SCAN": 0.0, "PBEsol": 0.0, "LDA": 0.0, "HSE06": 0.0}, "about_the_edges": "Against the vacuum beside each face. The film's own edges are its last filled and first empty levels, wherever in the film they lie.", "the_film's_own_edges": {"r²SCAN+rVV10": {"top": {"ionisation_energy": 7.91, "electron_affinity": 3.46}, "bottom": {"ionisation_energy": 7.91, "electron_affinity": 3.46}, "gap": 4.46}, "one-shot HSE06": {"top": {"ionisation_energy": 8.64, "electron_affinity": 2.98}, "bottom": {"ionisation_energy": 8.64, "electron_affinity": 2.98}, "gap": 5.67}, "HSE06": {"top": {"ionisation_energy": 8.67, "electron_affinity": 3.09}, "bottom": {"ionisation_energy": 8.67, "electron_affinity": 3.09}, "gap": 5.58}}}, "r²SCAN+rVV10_structure": {"about": "Coordinations are Hoppe's effective ones, with their weighted bond lengths. An anion's charge is Bader's, with its hydrogens'. A face's anions are those down to 1.2 Å under its outer layer of cations.", "space_group_within_0.05_A": "P2_1/c", "its_cut_leaves_two_like_faces": false, "the_crystal": {"coordination": 6.8, "bond_A": 2.148, "bader_charge_e": 2.68, "anions": ["4 O on 3 cations at 2.12 Å, -1.33 e", "4 O on 4 cations at 2.19 Å, -1.35 e"]}, "layers_of_cations_from_the_top": {"coordination": [6.9, 6.7, 6.7, 6.7, 6.7, 6.9], "bond_A": [2.096, 2.13, 2.127, 2.127, 2.13, 2.096], "bader_charge_e": [2.78, 2.68, 2.67, 2.67, 2.68, 2.78]}, "spacings_between_them_A": [2.824, 2.345, 2.824, 2.345, 2.825], "their_changes_from_the_crystal's_percent": [11.1, -7.7, 11.1, -7.8, 11.1], "each_face's_anions_and_any_foreign_ones_inside": {"top": ["4 F on 2 cations at 2.12 Å, -0.75 e", "2 O on 3 cations at 2.08 Å, -1.29 e"], "bottom": ["4 F on 2 cations at 2.12 Å, -0.75 e", "2 O on 3 cations at 2.08 Å, -1.29 e"]}, "cell_A": [[5.062, 0.0, 0.0], [0.0, 5.273, 0.0], [0.0, 0.0, 29.6]], "fractional_positions": {"F": "0.9506 0.9542 0.7640; 0.0488 0.4542 0.7640; 0.4622 0.0468 0.7460; 0.5372 0.5468 0.7460; 0.9625 0.9620 0.2541; 0.0372 0.4620 0.2540; 0.4509 0.0541 0.2360; 0.5488 0.5541 0.2360", "Zr": "0.7901 0.2493 0.7224; 0.2092 0.7493 0.7224; 0.2881 0.0834 0.6270; 0.7114 0.5834 0.6270; 0.7887 0.0888 0.5477; 0.2108 0.5888 0.5477; 0.2888 0.9208 0.4523; 0.7108 0.4208 0.4523; 0.7883 0.9262 0.3731; 0.2113 0.4262 0.3731; 0.2903 0.7594 0.2777; 0.7094 0.2594 0.2777", "O": "0.0456 0.0500 0.6836; 0.9539 0.5499 0.6835; 0.5584 0.2726 0.6648; 0.4409 0.7726 0.6648; 0.9964 0.8200 0.5949; 0.0030 0.3200 0.5949; 0.4974 0.3531 0.5797; 0.5022 0.8531 0.5797; 0.0523 0.8953 0.5094; 0.9474 0.3953 0.5094; 0.5522 0.1143 0.4907; 0.4472 0.6142 0.4907; 0.9973 0.6567 0.4203; 0.0023 0.1567 0.4203; 0.4966 0.1895 0.4051; 0.5031 0.6895 0.4051; 0.0588 0.7369 0.3352; 0.9410 0.2368 0.3352; 0.5460 0.9586 0.3164; 0.4536 0.4586 0.3164"}}, "notes_on_the_results": {"doubts": ["This film has left the phase that it was cut from, so its values are those of what it became, and its energy for each area isn't that phase's surface energy. ", "The bare film leaves this phase, so the energy of the change from it includes that, and is only rough. "]}, "run_times": ["a crystal's r²SCAN+rVV10 relaxation in VASP, with steps from PET-MAD, 10 runs (12 to 24 atoms): 274 to 1,537 s each on 16 vCPUs (AMD EPYC, Intel Xeon).", "a search of the faces with the learned potential PET-MAD, 5 runs (36 to 40 atoms): 276 to 636 s each on 16 vCPUs (AMD EPYC, Intel Xeon).", "a film's r²SCAN+rVV10 relaxation in VASP, with steps from PET-MAD, 15 runs (36 to 40 atoms): 654 to 2,523 s each on 16 vCPUs (AMD EPYC, Intel Xeon).", "relaxations with the learned potential PET-MAD, 2 runs (36 to 40 atoms): 49 to 82 s each on 8 vCPUs (AMD EPYC).", "a film's single points in VASP, in r²SCAN+rVV10, r²SCAN, PBEsol and the LDA, with Bader's charges by critic2, 2 runs (36 to 40 atoms): 484 to 558 s each on 16 vCPUs (AMD EPYC).", "a film's one-shot HSE06 single point in VASP, after one in r²SCAN+rVV10, 2 runs (36 to 40 atoms): 393 to 440 s each on 16 vCPUs (AMD EPYC).", "a film's HSE06 single point in VASP, after one in r²SCAN+rVV10, 2 runs (36 to 40 atoms): 1,813 to 3,776 s each on 32 vCPUs (AMD EPYC).", "a crystal's single points in VASP, in r²SCAN+rVV10, r²SCAN, PBEsol and the LDA, with Bader's charges by critic2 (12 atoms): 222 s on 8 vCPUs (AMD EPYC).", "a crystal's one-shot HSE06 single point in VASP, after one in r²SCAN+rVV10, 3 runs (12 atoms): 152 to 197 s each on 8 vCPUs (AMD EPYC).", "a crystal's HSE06 single point in VASP, after one in r²SCAN+rVV10 (12 atoms): 718 s on 16 vCPUs (AMD EPYC).", "a crystal's single points in VASP, in r²SCAN+rVV10, r²SCAN, PBEsol and the LDA, with Bader's charges by critic2, 2 runs (12 atoms): 179 to 240 s each on 16 vCPUs (AMD EPYC).", "a crystal's HSE06 single point in VASP, after one in r²SCAN+rVV10, 2 runs (12 atoms): 1,148 to 1,197 s each on 32 vCPUs (AMD EPYC).", "a crystal's r²SCAN+rVV10 relaxation in VASP, with steps from PET-MAD, 2 runs (12 atoms): 330 to 446 s each on 8 vCPUs (Intel Xeon).", "a molecule's r²SCAN+rVV10 relaxation in VASP, and its single points in the other functionals, 2 runs (2 to 3 atoms): 457 to 496 s each on 16 vCPUs (AMD EPYC)."]}